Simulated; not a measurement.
{"formula": "Sc4AuC2P", "space_group": "P-6m2", "property": "orbital make-up of the electronic states", "method": {"name": "r²SCAN, with Löwdin's projections of the states", "program": "our DFT code", "known_error": "In our tests on 61 crystals, our DFT code and VASP agreed within 0.05 eV on a centre and 1 point on a share nine times in ten, but another choice of orbitals often changes a share by 10 to 60% of itself, and typically moves a centre by 0.1 eV, or by 0.3 for an early metal's d and 0.7 for a metal's p."}, "notes": ["Our DFT code projects the states on free atoms' orbitals, made orthogonal by Löwdin's method, and our own script averages over energy, so counts and shares are approximate.", "A shell's centre is the mean energy of the middle 80% of its filled states, over all its element's atoms, and its marks are the means around their 10% and 90% points. Its count includes its share of the bonds, so a formally empty shell has one too.", "Energies are from the Fermi level, and states are counted down to −12 eV, or −17 for Sc 3d, C 2p and P 3p. A shell may have gaps between its marks, so its centre is a mean and needn't be a level. Weight in a distant band can pull a mark far out, and the centre too.", "Densities of states are of both spins, and are converged to about 5%, except beside narrow peaks and in dips. Those at the Fermi level are averaged over about 0.1 eV, so beside a steep edge they take in its tail.", "The rest of the states lies in shells that aren't named, such as most elements' outer s, or in no orbital, as between the atoms. Most metals' empty p shells aren't projected on, so their neighbours' counts and shares take in part of that weight.", "The d shell of Sc is wide enough to take in part of the neighbours' states, so its weight in the filled states and at the Fermi level can be too high.", "These states are calculated without spin–orbit coupling, which would split Au 5d."], "values": {"filled_shells": {"Sc 3d": {"electrons_per_atom": 1.7, "centre_eV": null, "lower_mark_eV": null, "upper_mark_eV": -1.2}, "Au 5d": {"electrons_per_atom": 9.7, "centre_eV": -5.03, "lower_mark_eV": -5.6, "upper_mark_eV": -3.9}, "C 2p": {"electrons_per_atom": 3.5, "centre_eV": -2.04, "lower_mark_eV": -3.4, "upper_mark_eV": -1.4}, "P 3p": {"electrons_per_atom": 4.0, "centre_eV": -2.45, "lower_mark_eV": -4.1, "upper_mark_eV": -0.7}}, "states_at_the_fermi_level_per_eV_per_atom": 0.2, "mean_states_per_eV_per_atom_in_ranges_from_the_fermi_level": {"−1.5 to 0 eV": 0.27, "−0.3 to 0 eV": 0.17, "0 to 0.3 eV": 0.5, "0 to 1.5 eV": 0.52}, "shares_at_the_fermi_level_percent": {"Sc 3d": 50, "P 3p": 21, "C 2p": 7, "Au 5d": 2, "the rest": 21}, "states_at_the_fermi_level_per_eV_per_atom_of_its_element": {"Sc 3d": 0.2, "Au 5d": 0.025, "C 2p": 0.055, "P 3p": 0.34}}, "structure": {"cell": {"a": 3.449, "c": 12.679}, "sites": [["Sc", "2g", 0, 0, 0.3627], ["Sc", "2h", "1/3", "2/3", 0.1705], ["Au", "1a", 0, 0, 0], ["C", "2i", "2/3", "1/3", 0.2547], ["P", "1d", "1/3", "2/3", 0.5]], "relaxed_in": "r²SCAN", "starting_structure": "a calculated one from the Open Quantum Materials Database"}, "ground_state": {"method": "r²SCAN", "program": "our DFT code", "energy_above_hull_meV_per_atom": 82, "magnetic_order": "none"}, "notes_on_the_results": {"notes": ["Part of Sc 3d lies far down, among the s bands, which pull its lower mark down to −7.9 eV, and can pull its centre too, which comes out at −2.64 eV, so neither is given as a value.", "Within 1.5 eV of the Fermi level the density of states, per eV and atom and averaged over about 0.1 eV, is highest (1.58) at the lower end of that range. Within 1.5 eV of the Fermi level it is lowest (0.14) at −0.80 eV."]}, "run_times": {"this_property": ["Our DFT code, r²SCAN single point with density of states (8 atoms, 432 k-points, 2,904-point k-mesh for the density of states): 2.2 min on 4 vCPUs (Intel Xeon)."]}}